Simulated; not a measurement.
{"formula": "Pb3Bi2S6", "space_group": "Cmcm", "property": "the elastic constants, and the bulk, shear and Young's moduli, in a hybrid", "method": {"name": "small strains in a hybrid, starting from the crystal as relaxed in r²SCAN0", "program": "dft", "run_in": "r²SCAN0", "as_run": ["The DFT code strained the relaxed crystal in r²SCAN0. Its stresses are corrected for a coarse k-mesh by runs of r²SCAN."], "in_general": "The crystal is strained slightly along each independent direction, in the hybrid that relaxed it and its own magnetic order. Each cell's atoms are relaxed on a coarse k-mesh, and r²SCAN's change of stress on a fine one corrects for that, except in a magnetic or correlated insulator, or where a strain nearly closes r²SCAN's gap. The moduli are Hill's means at 0 K. The DFT code relaxes the crystal and each strained cell's atoms, and gives the stresses. Our own scripts combine them and fit the constants.", "caveats": ["The real crystal has Pb and Bi mixed almost equally on two sites. This is an ordered model of it, with Bi on the one that it seems to prefer."]}, "notes": ["The DFT code strained the relaxed crystal in r²SCAN0. Its stresses are corrected for a coarse k-mesh by runs of r²SCAN."], "caution": "Some of these results are doubtful; see the notes after them.", "structure": {"cell": {"a": 4.096, "b": 13.476, "c": 20.788}, "sites": [["Pb", "4c", 0, 0.1926, 0.25], ["Bi", "8f", 0, 0.0847, 0.6322], ["Pb", "8f", 0, 0.3578, 0.5492], ["S", "4a", 0, 0, 0], ["S", "4c", 0, 0.8349, 0.25], ["S", "8f", 0, 0.2706, 0.1086], ["S", "8f", 0, 0.4551, 0.6627]], "relaxed_in": "r²SCAN0", "starting_structure": "a guess, made by exchanging Pb and Bi on two sites of an entry of the Crystallography Open Database"}, "values": {"bulk_modulus_in_GPa": null, "shear_modulus_in_GPa": null, "Young's_modulus_in_GPa": null}, "notes_on_the_results": {"notes": ["Stiffness: a strain of about 1% moves atoms by up to 0.46 Å, too far for the stresses to be taken as linear in it, so there are no reliable elastic constants. The crystal is very soft along that motion, or unstable. Atoms of the site Pb1 move furthest, one of them roughly along [210], under the strain ε₃ = +1%, ε₆ = −1.5% (x along a and y in the plane of a and b).", "A linear fit to the stresses all the same gives, in GPa, C₁₁ = 90.6, C₁₂ = 30.5, C₁₃ = 23.8, C₂₂ = 69.3, C₂₃ = 25.3, C₃₃ = 73.9, C₄₄ = −8.8, C₅₅ = 8.8, C₆₆ = 23.1 (atoms relaxed under strains of about 1%, x along a and y in the plane of a and b). By those the crystal would be mechanically unstable. These numbers may be far off, and don't count as results."]}, "run_times": {"this_calculation": ["r²SCAN relaxation in a fixed cell for the elastic constants, 7 runs (22 atoms, 90 k-points): from 59 s to 2.5 min (both of those: 8 steps) on 16 vCPUs, summing to 12 min.", "r²SCAN0 relaxation in a fixed cell for the elastic constants, 6 runs (22 atoms, 12 k-points): from 67 s (8 steps) to 2.8 min (10 steps) on 16 vCPUs, summing to 12 min.", "r²SCAN single point for the elastic constants, 6 runs (22 atoms, 12 k-points): 8 to 9 s each on 4 vCPUs (AMD EPYC), summing to 50 s.", "r²SCAN single point for the elastic constants, 6 runs (22 atoms, 90 k-points): 10 to 20 s each on 16 vCPUs, summing to 85 s.", "Together these used 6.7 vCPU-hours."]}}